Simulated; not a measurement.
{"step": "WOCl4* + BH2* → WOCl3* + BH2Cl*", "face": "W(110)", "about": "Part of a network of reactions for the thermal atomic layer deposition of W on itself. The slab was cut from the crystal at rev-vdW-DF2's lattice (a = 3.172 Å), and is 6.7 Å thick, with its lowest 50% of atoms held. In rev-vdW-DF2's tests of this slab with Cl, CO and an adatom, a finer k-mesh than the energies' moved an energy of adsorption by up to 0.04 eV (2.1%), a wider cell (where the site was the same) by 0.010 eV (0.5%), and more held layers by 0.02 eV (0.8%), where the percentages are of those energies' mean size.", "method": "Plane-wave PAW DFT in our DFT code. rev-vdW-DF2 made the structures and vibrations, from starts that learned potentials proposed, and r²SCAN+rVV10, optB88-vdW and RPBE are single points on those structures. optB88-vdW is close kin to rev-vdW-DF2, so their agreement shows little, and RPBE has no dispersion, so it binds large fragments too weakly. A star marks what is adsorbed. Each fragment is alone in its cell on a clean face, where a film that grows is crowded and rough. Energies are electronic, with no zero-point energy unless they say so. The slab is W64, with its lowest 32 atoms held, in a cell of 1.14 nm² by 25 Å, with a dipole correction. Its k-mesh is 3×3 for structures and 3×3 for energies, which are extrapolated from a Gaussian smearing of 0.2 eV. Each energy had a search for lower electronic states. rev-vdW-DF2's also tested for a magnet, and the other methods have spin only where it found one. Wavenumbers are with the slab held still, so by the reduced mass the stretch of a bond to one of its atoms is too low, by up to about half where that atom is much the lighter. Reactants and products are each at their lowest found, and apart, from runs that aren't among those timed here. For a metal complex that any cycle doses, a whole silane, H2, O2, O3 and N2O, that is only among the forms in which it lands from the gas. Atoms count as bonded within 1.22 times the sum of their covalent radii plus 0.1 Å, and hollows of different stacking aren't told apart.", "search": "The learned potential PET-MAD began 36 scans and 80 guesses with the bonds half made, and refined the lowest. Another learned potential climbed from 32 copies of the lowest tops. DFT tried 1 of the lowest paths, and a lower one may exist. Moves between sites and conformers are taken to be faster than the step. One calculator jumped between all these structures, which is the likely cause of any warning on its trajectory's energy.", "known_errors": ["Against 15 barriers of small molecules on Ru, Rh, Ir and NiAl, derived from measurements (three are those of functionals that match molecular beams, one of them RPBE), the mean absolute error was 0.41 eV (46% of the mean size) in rev-vdW-DF2, 0.50 (55%) in r²SCAN+rVV10, 0.35 (39%) in optB88-vdW and 0.16 (18%) in RPBE. On average rev-vdW-DF2 put the 7 from the gas 0.56 eV (77%) too low, the 5 splittings on the surface 0.29 eV (31%) too low and the 3 recombinations 0.28 eV (22%) too high. In rev-vdW-DF2, 29 differences between them of over 0.2 eV (0.87 on average) were 58% off, and 86% had the right sign. So rev-vdW-DF2 missed our pass mark (0.2 eV and 25%, with differences under 50% off and 85% right in sign). RPBE met it. Trends between faces are barely tested. No measured case had a halogen, a precursor or a large ligand, or was on Mo or a silicide.", "In all 26 whole reactions that were checked against tabulated enthalpies (of metal halides, carbonyls and RuO₄), all four methods put the way from the gaseous precursor to the film too far uphill, by a mean 1.6 to 1.9 eV a molecule (47% to 57% of the mean size). Their spread doesn't show this error, and how it's shared among the steps is unknown.", "A random 162 steps were searched again on PET-MAD alone, about three times as hard and from another seed. In rev-vdW-DF2 its top was over 0.1 eV lower (about 14% of a typical barrier) in 24, and that much higher in 11. Only 10 of the lower ones were converged saddles that lead to the products, and those were at most 0.5 eV lower.", "As a test of the program alone, VASP made r²SCAN+rVV10 single points on the same structures for 1099 steps of smaller fragments without spin. Its barriers differed from our DFT code's by a mean 0.004 eV (0.6% of their mean size), and by at most 0.03."], "outcome": "On the lowest proposed path DFT couldn't converge this step's saddle, so the barrier is only an estimate, which may be too high or too low. The top is no stationary point: DFT relaxed it with its reacting coordinates held where PET-MAD's path was highest, and with springs on any other bond within the adsorbate that was about to part. ", "reaction_energy_eV": {"rev-vdW-DF2": -0.4, "r²SCAN+rVV10": -0.3, "optB88-vdW": -0.43, "RPBE": -0.67, "range": "0.37 eV, 82% of their mean size (0.13 eV without RPBE)", "signs": "agree"}, "in_rev-vdW-DF2": {"apart": {"WOCl4*": "W to 4 W; Cl to 1 W (×3); O to 3 W", "BH2*": "B to 4 W; H to 1 W (×2)", "WOCl3*": "W to 4 W; Cl to 1 W (×2); O to 1 W", "BH2Cl*": "B to 3 W; H to 1 W (×2); Cl to 1 W"}, "at_the_top": {"bonds_to_the_slab_Å": {"W1–W(s)": [2.57, 2.89, 3.11], "Cl2–W(s)": [2.47], "Cl4–W(s)": [2.51], "O6–W(s)": [2.01], "B7–W(s)": [2.33, 2.34, 2.57], "H8–W(s)": [1.86], "H9–W(s)": [1.87]}, "own_bonds_Å": {"W1–Cl2": 2.39, "W1–Cl4": 2.57, "W1–Cl5": 2.29, "W1–O6": 1.83, "Cl3–B7": 1.8, "B7–H8": 1.35, "B7–H9": 1.39}, "bader_charge_e": -1.95, "bader_charges_e": {"W1": 1.41, "Cl2": -0.53, "Cl3": -0.65, "Cl4": -0.55, "Cl5": -0.51, "O6": -0.98, "B7": 0.78, "H8": -0.48, "H9": -0.45}, "work_function_eV": {"clean": 5.02, "with_it": 5.31}, "d_band_centre_of_the_bonded_atoms_when_clean_eV": 0.0, "largest_move_of_a_slab_atom_Å": 0.14, "wavenumbers_cm-1": "14i 30 59 65 77 81 113 121 155 176 190 224 232 280 280 294 341 366 444 495 660 687 768 1217 1470 1503 1590"}}, "notes": ["Past the top further bonds part, to give WOCl3* + BHCl* + H*, so the path doesn't end at the equation's products, and any backward rate follows only from detailed balance."], "run_times": ["a search for a fragment's poses with the learned potential PET-MAD (70 atoms): 774 s on 16 vCPUs (AMD EPYC).", "a search for a step's saddles with the learned potential PET-MAD (73 atoms): 1,514 s on 16 vCPUs (AMD EPYC).", "rev-vdW-DF2 search for a saddle and its ends in our DFT code, with the learned potential PET-MAD choosing the steps (73 atoms): 13,289 s on 16 vCPUs (AMD EPYC).", "rev-vdW-DF2 relaxation of a slab in our DFT code (64 atoms): 78 s on 16 vCPUs (Intel Xeon).", "rev-vdW-DF2 single point on a slab in our DFT code, with a search for lower electronic states, 3 runs (64 to 73 atoms): 122 to 482 s each on 16 vCPUs (AMD EPYC, Intel Xeon).", "r²SCAN+rVV10 single point on a slab in our DFT code, with a search for lower electronic states, 2 runs (64 to 73 atoms): 151 to 271 s each on 16 vCPUs (AMD EPYC, Intel Xeon).", "optB88-vdW single point on a slab in our DFT code, with a search for lower electronic states, 2 runs (64 to 73 atoms): 45 to 133 s each on 16 vCPUs (AMD EPYC, Intel Xeon).", "RPBE single point on a slab in our DFT code, with a search for lower electronic states, 2 runs (64 to 73 atoms): 29 to 134 s each on 16 vCPUs (AMD EPYC, Intel Xeon).", "searches for saddles and their ends with a learned potential, and not DFT (73 atoms): 24 s on one shared H100.", "rev-vdW-DF2 force constants of an adsorbate by finite differences in our DFT code, 2 runs (73 atoms): 972 to 2,143 s each on 16 vCPUs (AMD EPYC, Intel Xeon)."]}